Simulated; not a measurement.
{"material": "amorphous SiO₂/largely crystalline HfO₂ with an oxide layer of 50% Sr and 50% Y", "family": "dipole layers between amorphous silica and largely crystalline hafnia", "design": {"dopant": "Sr", "codopant": "Y", "share": 50}, "added_cations_1e14_per_cm2": {"Sr": 3.63, "Y": 3.63}, "method": "Learned potentials made this structure. NEP89 quenched the two films, and PET-MAD relaxed them, and then, with every mass set to 25 u, melted the middle of the stack at 5000 K, held it at 3200 K for 4.5 ps, cooled it to 1400 K in 9 ps and then to 100 K, and relaxed it. r²SCAN at 500 eV (PAW, Γ point, dipole correction) then relaxed it for up to 12 steps, towards 0.12 eV/Å. Atoms tagged 0 stayed where the potentials put them, and those tagged 2 moved as one body. The undoped stacks' and crystalline oxides' values were calculated beforehand in the DFT code, with the same PAW files. A threshold shift is the vacuum step of a blank, which is the same stack with a layer of HfO₂, less this stack's.", "check_against_measurements": "This method missed its check: for six elements, differences between mean shifts were 0.32 V off, where 0.25 was allowed and predicting no change gives 0.44. That supports a large change's direction, and not its size. The other quantities are unchecked. Measured with Sr alone, in other stacks: the most negative of five caps of unknown dose (Kirsch et al., Applied Physics Letters, 2008), whose shifts were 0.25 to 0.6 V in size (Sivasubramani et al., VLSI Symposium 2007). Measured with Y alone, in other stacks: −0.14 V for 0.1 nm of its oxide, and −0.22 V for 0.7 nm (Zheng et al., IEEE Transactions on Electron Devices, 2022).", "limits": "There is no silicon channel, gate metal or fixed charge, and the layer was put at the interface by hand. The potentials have no explicit long-range electrostatics. PET-MAD's energies favour large dipoles more than r²SCAN's do, so it probably exaggerates differences between layers. The slab's free faces can set its gap. The melt's height is fixed by an assumed volume for each oxide, which the added thickness mostly repeats.", "note": "This is one small glass. Its step scatters from glass to glass by 0.6 to 1.2 V, depending on the layer, so only the mean of many is a prediction. A state's shares are as the DFT code divides it among the atoms, and another division would give other shares.", "zero_of_the_shifts": "The blank only adds HfO₂ to HfO₂, which should shift nothing, yet its vacuum step lies 0.26 ± 0.05 V from that of the stack with no layer, for an unknown cause. So the zero of these shifts is unsure by about that much, and those from the blank were mostly more negative than the measured ones.", "threshold_shift_of_all_cells_V": {"mean": -0.611, "standard_error": 0.078, "cells": 128, "mean_from_the_stack_with_no_layer": -0.346}, "r2SCAN": {"vacuum_step_hafnia_less_silica_eV": -0.003, "slab_gap_eV": 4.017, "highest_filled_state_shares": {"O": 0.94, "Si": 0.0, "Hf": 0.04, "Sr": 0.01, "Y": 0.01}, "lowest_empty_state_shares": {"O": 0.6, "Si": 0.1, "Hf": 0.2, "Sr": 0.06, "Y": 0.03}, "threshold_shift_V": -1.637, "largest_force_left_eV_per_angstrom": 0.06, "dopants": {"Sr": {"effective_coordination_number": 5.49, "oxygen_bond_angstrom": 2.539, "share_of_its_oxygens_on_Si": 0.11, "share_of_its_oxygens_on_Hf": 0.94}, "Y": {"effective_coordination_number": 5.45, "oxygen_bond_angstrom": 2.256, "share_of_its_oxygens_on_Si": 0.27, "share_of_its_oxygens_on_Hf": 0.86}}, "Si_O_Si_bridges": 44, "oxygens_on_one_Si": 8, "O_O_bonds": 0}, "HSE06_on_that_structure": {"vacuum_step_hafnia_less_silica_eV": -0.057, "slab_gap_eV": 5.011}, "structure_from_the_learned_potentials": {"cell_angstrom": [10.5, 10.5, 29.0], "elements": "O O Si O Si O Si O O O O Si O Si O O Si O O O O O O Si O O O O Si O O O Si Si Si O O Si O O Si O Si O O Si Si O O Si O Si Si O Si Si O O O O O O O O O O O Si O O Si Si O O Hf Hf O O O Hf Hf O O O O Hf Hf O Hf O Hf Hf O O O O O O O Hf Hf O O O O O O O O O Hf Hf O O O Hf Hf O O Hf O Hf O O O O Hf O Hf Hf O Hf Hf O O O O O Hf O Hf O O O O O Sr Sr O O O O O O O Y Sr O Y Y Sr Y", "tags": "000011001110110101010000001100001000010110110011101011110100011001001010111221221112122122212111212211112111122112121222212221112221122212121221111111111111111111", "positions_angstrom": [[2.664, 7.051, 7.353], [5.564, 3.476, 7.824], [6.219, 0.589, 6.854], [2.446, 10.055, 8.764], [3.733, 3.535, 11.736], [7.987, 0.112, 10.515], [6.163, 3.412, 6.324], [1.375, 8.033, 5.32], [3.908, 9.315, 14.108], [7.57, 7.018, 10.212], [0.138, 7.658, 11.651], [8.824, 4.387, 7.142], [4.122, 5.054, 12.149], [5.104, 0.866, 11.736], [7.292, 1.156, 7.966], [1.334, 5.469, 10.648], [5.41, 6.345, 5.83], [4.209, 6.808, 9.841], [6.736, 7.254, 5.521], [0.275, 9.832, 10.19], [0.376, 8.959, 7.571], [8.032, 5.595, 7.822], [9.531, 3.603, 8.382], [0.558, 3.048, 8.404], [3.46, 4.846, 8.402], [6.916, 9.828, 6.12], [6.256, 0.378, 12.752], [5.697, 1.087, 10.217], [0.179, 8.973, 5.973], [4.008, 6.889, 5.136], [3.392, 2.081, 8.424], [5.607, 4.732, 5.506], [0.933, 3.968, 11.106], [7.649, 8.38, 6.312], [3.836, 6.4, 8.28], [9.908, 4.815, 6.001], [5.872, 1.86, 5.857], [0.47, 9.273, 11.724], [5.21, 6.528, 7.429], [1.66, 7.784, 9.584], [8.353, 3.506, 11.701], [7.77, 8.082, 7.922], [4.28, 6.537, 11.488], [9.9, 6.673, 9.208], [9.162, 8.438, 5.674], [3.307, 0.58, 7.802], [8.319, 6.824, 8.835], [10.035, 9.934, 12.814], [9.901, 4.054, 11.531], [0.934, 4.253, 5.896], [2.13, 3.446, 12.069], [4.21, 3.451, 8.688], [7.27, 1.326, 9.676], [4.325, 9.909, 11.533], [1.138, 9.188, 8.966], [3.353, 9.074, 12.628], [0.987, 2.714, 5.274], [4.387, 3.463, 10.274], [1.383, 4.032, 7.425], [1.86, 5.415, 5.262], [4.829, 0.07, 7.55], [1.096, 2.922, 9.883], [7.774, 2.758, 10.308], [2.594, 0.757, 6.347], [7.766, 3.491, 6.342], [0.33, 6.792, 16.39], [0.278, 0.039, 5.467], [2.464, 6.873, 5.733], [5.686, 7.118, 11.987], [0.528, 1.597, 7.656], [0.572, 6.841, 10.309], [1.073, 1.298, 6.126], [8.572, 2.312, 12.766], [2.533, 3.164, 19.114], [8.586, 1.632, 19.574], [2.371, 8.706, 23.443], [0.9, 8.709, 22.05], [8.372, 0.309, 14.763], [8.871, 8.717, 21.842], [2.373, 1.704, 23.442], [8.521, 8.617, 19.787], [9.697, 8.696, 18.172], [9.994, 10.429, 20.172], [1.225, 10.457, 23.864], [5.589, 0.488, 15.818], [2.372, 5.202, 23.44], [10.288, 3.455, 22.327], [1.811, 5.545, 18.857], [7.625, 5.207, 23.427], [3.67, 6.954, 23.813], [5.035, 6.956, 22.337], [3.876, 1.697, 19.69], [3.668, 10.455, 23.818], [7.837, 1.415, 17.639], [7.272, 8.984, 16.6], [4.754, 9.066, 17.742], [8.872, 1.706, 21.845], [0.519, 3.593, 16.406], [0.903, 5.204, 22.044], [5.032, 10.456, 22.34], [3.771, 5.05, 19.529], [4.548, 6.854, 20.111], [7.469, 10.304, 19.525], [8.306, 3.749, 15.945], [3.617, 8.71, 21.857], [7.613, 3.457, 19.438], [7.521, 6.889, 19.356], [4.842, 3.462, 20.257], [4.822, 10.498, 20.302], [6.147, 8.707, 22.044], [5.036, 3.455, 22.337], [0.764, 3.682, 18.494], [9.639, 5.221, 18.075], [6.149, 1.704, 22.05], [10.007, 6.946, 20.194], [10.29, 6.956, 22.326], [6.291, 10.439, 17.602], [8.922, 6.959, 23.795], [6.479, 10.454, 23.862], [7.624, 8.707, 23.429], [8.875, 5.208, 21.842], [8.54, 5.17, 19.808], [1.225, 3.456, 23.864], [8.92, 10.459, 23.806], [3.621, 1.703, 21.857], [1.783, 8.511, 18.475], [0.641, 10.289, 18.424], [0.541, 0.095, 16.453], [7.626, 1.705, 23.433], [10.287, 10.459, 22.33], [3.669, 3.452, 23.813], [7.395, 6.526, 13.259], [8.324, 0.388, 12.822], [6.149, 5.207, 22.043], [6.48, 3.46, 23.858], [1.227, 6.953, 23.858], [4.746, 5.06, 17.874], [8.92, 3.458, 23.798], [0.525, 7.002, 18.336], [3.621, 5.202, 21.857], [9.731, 5.097, 15.926], [0.903, 1.707, 22.048], [6.481, 6.958, 23.857], [6.288, 6.976, 14.774], [2.447, 0.41, 18.95], [4.924, 1.526, 18.055], [6.244, 3.306, 17.218], [3.271, 0.093, 16.266], [10.272, 1.805, 18.369], [7.633, 8.603, 12.855], [10.117, 3.635, 20.192], [1.903, 9.689, 12.336], [3.186, 7.525, 12.16], [4.326, 2.141, 12.383], [7.468, 4.714, 12.265], [3.656, 8.815, 19.598], [9.581, 8.706, 15.428], [9.034, 6.233, 14.398], [6.617, 8.764, 10.855], [9.392, 1.775, 16.147], [5.976, 7.014, 17.32], [6.168, 9.308, 14.618]]}, "structure_after_r2SCAN": {"cell_angstrom": [10.5, 10.5, 29.0], "elements": "O O Si O Si O Si O O O O Si O Si O O Si O O O O O O Si O O O O Si O O O Si Si Si O O Si O O Si O Si O O Si Si O O Si O Si Si O Si Si O O O O O O O O O O O Si O O Si Si O O Hf Hf O O O Hf Hf O O O O Hf Hf O Hf O Hf Hf O O O O O O O Hf Hf O O O O O O O O O Hf Hf O O O Hf Hf O O Hf O Hf O O O O Hf O Hf Hf O Hf Hf O O O O O Hf O Hf O O O O O Sr Sr O O O O O O O Y Sr O Y Y Sr Y", "tags": "000011001110110101010000001100001000010110110011101011110100011001001010111221221112122122212111212211112111122112121222212221112221122212121221111111111111111111", "positions_angstrom": [[2.664, 7.051, 7.353], [5.564, 3.476, 7.824], [6.219, 0.589, 6.854], [2.446, 10.055, 8.764], [3.667, 3.529, 11.719], [7.897, 0.05, 10.462], [6.163, 3.412, 6.324], [1.375, 8.033, 5.32], [3.783, 9.261, 13.983], [7.488, 6.968, 10.198], [0.057, 7.683, 11.63], [8.824, 4.387, 7.142], [4.047, 5.055, 12.136], [4.987, 0.834, 11.643], [7.292, 1.156, 7.966], [1.238, 5.46, 10.657], [5.41, 6.345, 5.83], [4.173, 6.832, 9.819], [6.736, 7.254, 5.521], [0.203, 9.844, 10.141], [0.376, 8.959, 7.571], [8.032, 5.595, 7.822], [9.531, 3.603, 8.382], [0.558, 3.048, 8.404], [3.46, 4.846, 8.402], [6.916, 9.828, 6.12], [6.121, 0.313, 12.639], [5.632, 1.097, 10.152], [0.179, 8.973, 5.973], [4.008, 6.889, 5.136], [3.392, 2.081, 8.424], [5.607, 4.732, 5.506], [0.865, 3.952, 11.118], [7.649, 8.38, 6.312], [3.836, 6.4, 8.28], [9.908, 4.815, 6.001], [5.872, 1.86, 5.857], [0.37, 9.298, 11.685], [5.21, 6.528, 7.429], [1.621, 7.788, 9.587], [8.274, 3.439, 11.689], [7.77, 8.082, 7.922], [4.169, 6.534, 11.463], [9.859, 6.688, 9.209], [9.162, 8.438, 5.674], [3.307, 0.58, 7.802], [8.283, 6.816, 8.844], [9.946, 9.961, 12.776], [9.837, 3.964, 11.555], [0.934, 4.253, 5.896], [2.07, 3.456, 12.082], [4.21, 3.451, 8.688], [7.221, 1.297, 9.654], [4.196, 9.889, 11.398], [1.124, 9.198, 8.967], [3.236, 9.057, 12.51], [0.987, 2.714, 5.274], [4.363, 3.478, 10.273], [1.383, 4.032, 7.425], [1.86, 5.415, 5.262], [4.829, 0.07, 7.55], [1.086, 2.926, 9.884], [7.756, 2.704, 10.274], [2.594, 0.757, 6.347], [7.766, 3.491, 6.342], [-0.022, 6.651, 16.248], [0.278, 0.039, 5.467], [2.464, 6.873, 5.733], [5.545, 7.164, 11.953], [0.528, 1.597, 7.656], [0.524, 6.853, 10.313], [1.073, 1.298, 6.126], [8.436, 2.246, 12.768], [2.058, 3.017, 18.904], [8.146, 1.559, 19.376], [1.821, 8.562, 23.228], [0.351, 8.565, 21.834], [8.059, 0.135, 14.647], [8.322, 8.573, 21.627], [1.823, 1.56, 23.227], [8.053, 8.504, 19.552], [9.273, 8.563, 17.959], [9.524, 10.294, 19.959], [0.676, 10.313, 23.648], [5.294, 0.458, 15.676], [1.822, 5.058, 23.225], [9.739, 3.311, 22.112], [1.343, 5.398, 18.706], [7.076, 5.064, 23.212], [3.12, 6.811, 23.597], [4.485, 6.812, 22.122], [3.4, 1.566, 19.488], [3.119, 10.311, 23.602], [7.401, 1.325, 17.455], [6.872, 8.908, 16.566], [4.289, 8.965, 17.504], [8.322, 1.562, 21.63], [0.134, 3.459, 16.23], [0.354, 5.061, 21.829], [4.483, 10.312, 22.124], [3.311, 4.906, 19.299], [4.067, 6.706, 19.888], [7.017, 10.212, 19.354], [7.926, 3.655, 15.735], [3.068, 8.566, 21.642], [7.115, 3.353, 19.194], [7.041, 6.782, 19.111], [4.35, 3.324, 20.047], [4.364, 10.363, 20.065], [5.598, 8.563, 21.828], [4.486, 3.311, 22.121], [0.303, 3.554, 18.324], [9.19, 5.097, 17.873], [5.6, 1.56, 21.835], [9.486, 6.808, 19.991], [9.741, 6.812, 22.11], [5.84, 10.347, 17.526], [8.373, 6.816, 23.58], [5.929, 10.31, 23.646], [7.075, 8.564, 23.213], [8.326, 5.064, 21.627], [8.029, 5.054, 19.585], [0.675, 3.312, 23.648], [8.371, 10.315, 23.59], [3.072, 1.559, 21.641], [1.32, 8.365, 18.351], [0.206, 10.157, 18.24], [0.162, -0.034, 16.272], [7.077, 1.561, 23.217], [9.737, 10.315, 22.114], [3.12, 3.308, 23.597], [7.293, 6.49, 13.1], [8.181, 0.303, 12.726], [5.6, 5.064, 21.827], [5.93, 3.316, 23.643], [0.678, 6.81, 23.643], [4.285, 4.912, 17.638], [8.37, 3.314, 23.583], [0.074, 6.865, 18.194], [3.072, 5.058, 21.641], [9.393, 4.964, 15.744], [0.354, 1.563, 21.832], [5.931, 6.814, 23.641], [6.234, 6.911, 14.645], [2.017, 0.269, 18.709], [4.436, 1.423, 17.835], [5.778, 3.146, 16.89], [2.924, 0.04, 16.096], [9.838, 1.673, 18.166], [7.546, 8.574, 12.706], [9.581, 3.463, 19.974], [1.812, 9.728, 12.244], [3.029, 7.502, 12.071], [4.232, 2.108, 12.325], [7.337, 4.643, 12.142], [3.205, 8.671, 19.382], [9.308, 8.568, 15.322], [8.924, 6.107, 14.139], [6.494, 8.736, 10.767], [8.992, 1.678, 15.992], [5.506, 6.897, 17.094], [6.003, 9.297, 14.548]]}, "run_times": ["melt and quench of 2 cells with the learned potential PET-MAD, 64 runs (162 atoms): 1,998 to 7,492 s each on 4 vCPUs (AMD EPYC, Intel Xeon).", "r²SCAN relaxation, 128 runs (162 atoms): 122 to 1,138 s each on 16 vCPUs (AMD EPYC, Intel Xeon).", "HSE06 single point, 4 runs (162 atoms): 464 to 1,174 s each on 16 vCPUs (AMD EPYC, Intel Xeon)."]}